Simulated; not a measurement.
{"formula": "ScRu3B4", "space_group": "Cmcm", "property": "relaxed structure and formation energy", "method": {"name": "r²SCAN", "program": "dft", "known_error": "On alloys and other crystals with few anions or none in our tests, it missed measured formation enthalpies by 0.05 eV per atom and volumes by 1.5% on average. Its competing phases and elements may have used any of our builds. Put on one zero, their energies agreed within 0.13 meV per atom in nine of ten, but about one magnetic run in fifty ended in another state."}, "notes": ["A learned potential took the relaxation's first steps, and DFT finished it. No distortion of lower symmetry was looked for, except any that an order of spins or orbitals brings, so the crystal may be unstable against one.", "The hull is built from a list of measured and predicted phases of these elements, in the same method. Most of those were relaxed by a learned potential and then loosely by DFT, which in a few left the potential's cell as it was.", "In our tests the cohesive energies of 22 transition metals missed by 0.4 eV per atom on average, and a compound carries its elements' errors in proportion.", "The states at the Fermi level are averaged over about 0.1 eV.", "A label such as Ru1 counts that element's sites, in the structure's order.", "The formation energy is relative to hcp Sc (ferromagnetic in r²SCAN, unlike the real metal; the moments lower that metal by about 40 meV per Sc atom), hcp Ru and α-rhombohedral B.", "Our list of phases has no other structure of this formula, so none was compared."], "values": {"formation_energy_eV_per_atom": -0.55, "energy_above_hull_meV_per_atom": 53, "cohesive_energy_eV_per_atom": 6.51, "band_gap_eV": 0.0, "states_at_fermi_level_per_eV_per_atom": 0.31, "unenhanced_sommerfeld_coefficient_mJ_per_K2_per_mol_of_atoms": 0.74, "density_g_per_cm3": 7.76, "volume_Å3_per_atom": 10.47, "magnetic_order": "none", "dimensions_of_bonding": 3, "is_polar": false, "nearest_neighbours_Å": {"B–B": 2.0, "Ru–B": 2.18, "Sc–B": 2.6}, "neighbours": {"Sc": "6 B (4 at 2.60 and 2 at 2.87 Å), 8 Ru (4 at 2.85 and 4 at 2.97 Å) and 2 Sc at 2.93 Å [2 more B at 3.00 Å]", "Ru1": "6 B (2 at 2.18, 2 at 2.20 and 2 at 2.21 Å), 4 Sc at 2.85 Å and 4 Ru (2 at 2.85 and 2 at 2.93 Å)", "Ru2": "6 B at 2.18 to 2.24 Å, 6 Ru at 2.76 to 2.93 Å and 2 Sc at 2.97 Å", "B1": "6 Ru (4 at 2.18 and 2 at 2.21 Å) and 2 Sc at 2.87 Å", "B2": "4 B at 2.00 Å and 4 Ru (2 at 2.18 and 2 at 2.24 Å)", "B3": "2 B at 2.00 Å, 4 Ru (1 at 2.19, 1 at 2.20 and 2 at 2.21 Å) and 2 Sc at 2.60 Å"}, "lowest_mixture_of_other_formulas": [{"formula": "RuB", "space_group": "P-6m2", "share_of_atoms": 0.375, "formation_energy_eV_per_atom": -0.356, "structure_is_by_analogy": true}, {"formula": "Sc2Ru5B4", "space_group": "Pbam", "share_of_atoms": 0.344, "formation_energy_eV_per_atom": -0.683, "structure_is_from": "the Materials Project"}, {"formula": "Sc2RuB6", "space_group": "Pbam", "share_of_atoms": 0.281, "formation_energy_eV_per_atom": -0.837, "structure_is_from": "OQMD"}], "energy_above_that_mixture_meV_per_atom": 53}, "structure": {"cell": {"a": 2.933, "b": 11.729, "c": 9.742}, "sites": [["Sc", "4a", 0, 0, 0], ["Ru", "4c", 0, 0.4891, 0.25], ["Ru", "8f", 0, 0.2986, 0.6083], ["B", "4c", 0, 0.1299, 0.25], ["B", "4c", 0, 0.8513, 0.25], ["B", "8f", 0, 0.3419, 0.1104]], "relaxed_in": "r²SCAN", "before_relaxation": {"source": "a guess, made by putting other elements into another crystal's structure, and relaxing or resizing it with learned potentials", "space_group": "Cmcm", "cell": {"a": 2.946, "b": 11.645, "c": 9.75}, "sites": [["Sc", "4a", 0, 0, 0], ["Ru", "4c", 0, 0.4917, 0.25], ["Ru", "8f", 0, 0.2969, 0.6086], ["B", "4c", 0, 0.1336, 0.25], ["B", "4c", 0, 0.8521, 0.25], ["B", "8f", 0, 0.3422, 0.1115]]}}, "notes_on_the_results": {"notes": ["The relaxed crystal is itself among the listed phases, one built by analogy with a form of ScOs₃B₄.", "No lower state came from starting with parallel spins."]}, "run_times": {"relaxation_and_ground_state": ["The learned potential PET-MAD, first guess at the structure, which DFT may not use (16 atoms): 16 s on 4 vCPUs (AMD EPYC).", "r²SCAN single point, 4 runs (16 atoms): from 13 s (80 k-points, spin-polarised) to 22 s (180 k-points, spin-polarised, light settings) on 4 vCPUs (AMD EPYC), summing to 69 s.", "r²SCAN single point (16 atoms, 640 k-points): 8 s on 16 vCPUs (AMD EPYC).", "r²SCAN relaxation (16 atoms, 240 k-points, 6 steps): 9 s on 16 vCPUs (AMD EPYC).", "r²SCAN single point with band energies (16 atoms, 324 k-points, bands at 274 k-points): 14 s on 16 vCPUs (AMD EPYC).", "Together these used 14 vCPU-minutes."]}}